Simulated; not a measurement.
{"formula": "C6H5Cl3KNO5Ru", "space_group": "P-1", "property": "one free layer's structure and bands, and the energy to peel it off the crystal", "method": {"name": "r²SCAN+rVV10, with HSE06 for the gap that is marked so", "program": "dft", "known_error": "In our tests its exfoliation energies lay within the wide scatter of measurements for three crystals and 35% under the one measurement for a fourth, the gaps of 11 monolayers were on average a fifth narrower than tunnelling spectra give on a substrate (which itself narrows them), and the ionisation energies of three dichalcogenides were within 0.15 eV of the usual values on a substrate, so that with the narrow gaps their affinities came out 0.4 to 0.6 eV too large, while wide-gap BN's ionisation energy was 1.5 eV too small. Those tests were all without HSE06."}, "notes": ["The layers touch through hydrogen atoms and may be held by hydrogen bonds, which hold none of the crystals in our tests.", "Here k is in the reciprocal vectors of the layer's cell.", "The layer's values leave out spin–orbit coupling.", "The shortest contact between the crystal's layers is H–Cl.", "The layer was relaxed with about 14 Å of vacuum between its images, keeping its symmetry, and wasn't tested for distortions or unstable vibrations. Its cell is converged to about 0.3% by its stress, with any steps made between relaxations in fixed cells.", "The space group and the ground state are the bulk crystal's, as are the sizes of the errors in the later notes, though their warnings about the method hold for the layer too.", "The remaining notes are on the crystal's structure and ground state.", "The gap in r²SCAN+rVV10 is typically 20 to 30% too narrow, by our tests."], "caution": "Some of these results are doubtful; see the notes after them.", "structure": {"free_layer": {"layer_group_in_its_standard_setting": "p-1", "cell": {"a": 6.569, "b": 10.393, "gamma": 93.04}, "columns": ["element", "x", "y", "height_Å"], "atoms": [["K", 0.7657, 0.0421, -1.035], ["K", 0.2343, 0.9579, 1.035], ["Ru", 0.2142, 0.8875, -2.848], ["Ru", 0.7858, 0.1125, 2.848], ["C", 0.892, 0.5318, -2.546], ["C", 0.9944, 0.6542, -2.43], ["C", 0.6387, 0.3671, -1.511], ["C", 0.7753, 0.4863, -1.508], ["C", 0.9665, 0.726, -1.221], ["C", 0.8598, 0.6676, -0.202], ["C", 0.1402, 0.3324, 0.202], ["C", 0.0335, 0.274, 1.221], ["C", 0.2247, 0.5137, 1.508], ["C", 0.3613, 0.6329, 1.511], ["C", 0.0056, 0.3458, 2.43], ["C", 0.108, 0.4682, 2.546], ["O", 0.4414, 0.9187, -5.282], ["O", 0.1065, 0.7056, -3.348], ["O", 0.7135, 0.2766, -2.423], ["O", 0.0463, 0.8457, -1.174], ["O", 0.7653, 0.5497, -0.348], ["O", 0.2347, 0.4503, 0.348], ["O", 0.9536, 0.1543, 1.174], ["O", 0.2865, 0.7234, 2.423], ["O", 0.8935, 0.2944, 3.348], ["O", 0.5586, 0.0813, 5.282], ["N", 0.3535, 0.9104, -4.296], ["N", 0.6465, 0.0896, 4.296], ["H", 0.899, 0.476, -3.455], ["H", 0.5969, 0.2292, -2.804], ["H", 0.4858, 0.395, -1.799], ["H", 0.1649, 0.2904, -0.769], ["H", 0.6276, 0.3288, -0.489], ["H", 0.3724, 0.6712, 0.489], ["H", 0.8351, 0.7096, 0.769], ["H", 0.5142, 0.605, 1.799], ["H", 0.4031, 0.7708, 2.804], ["H", 0.101, 0.524, 3.455], ["Cl", 0.9149, 0.9664, -3.807], ["Cl", 0.3021, 0.0923, -1.889], ["Cl", 0.4817, 0.7947, -1.629], ["Cl", 0.5183, 0.2053, 1.629], ["Cl", 0.6978, 0.9077, 1.889], ["Cl", 0.0851, 0.0336, 3.807]], "relaxed_in": "r²SCAN+rVV10"}, "bulk_crystal": {"cell": {"a": 6.54, "b": 9.567, "c": 10.748, "alpha": 71.52, "beta": 85.38, "gamma": 73.79}, "sites": [["K", "2i", 0.2029, 0.1098, 0.0125], ["Ru", "2i", 0.3242, 0.6721, 0.1906], ["C", "2i", 0.0063, 0.8575, 0.3026], ["C", "2i", 0.0162, 0.2933, 0.4693], ["C", "2i", 0.0781, 0.7172, 0.4066], ["C", "2i", 0.1365, 0.0224, 0.6695], ["C", "2i", 0.1622, 0.1685, 0.4512], ["C", "2i", 0.2753, 0.1604, 0.3256], ["O", "2i", 0.0833, 0.861, 0.1838], ["O", "2i", 0.1335, 0.2177, 0.2174], ["O", "2i", 0.2178, 0.0357, 0.5481], ["O", "2i", 0.2216, 0.6081, 0.3811], ["O", "2i", 0.3368, 0.6042, 0.7592], ["N", "2i", 0.4709, 0.4925, 0.7869], ["H", "2i", 0.0247, 0.6009, 0.6111], ["H", "2i", 0.109, 0.3287, 0.1841], ["H", "2i", 0.1964, 0.9099, 0.7384], ["H", "2i", 0.3555, 0.0408, 0.3356], ["H", "2i", 0.3976, 0.2228, 0.3092], ["Cl", "2i", 0.069, 0.568, 0.1293], ["Cl", "2i", 0.3841, 0.7886, 0.9666], ["Cl", "2i", 0.4625, 0.1969, 0.7464]], "relaxed_in": "r²SCAN+rVV10", "starting_structure": "a measured one from the Crystallography Open Database"}}, "values": {"exfoliation_energy_meV_per_Å2": 19.0, "exfoliation_energy_meV_per_atom": 30, "layer_band_gap_eV": 2.32, "layer_gap_is_direct": null, "layer_least_direct_gap_eV": 2.32, "layer_least_direct_gap_at": "k = (0.5, 0)", "layer_band_gap_hse06_eV": 3.32, "layer_ionisation_energy_eV": 6.04, "layer_electron_affinity_eV": 3.72, "layer_magnetic_order": "none", "layer_thickness_between_outermost_nuclei_Å": 10.56, "layer_strain_when_freed_percent": {"least": -3.7, "greatest": 1.0}, "layer_spacing_in_the_crystal_Å": 8.74, "shortest_contact_between_layers_Å": 2.12}, "ground_state": {"method": "r²SCAN+rVV10", "program": "dft", "energy_above_hull_meV_per_atom": 276, "magnetic_order": "none"}, "notes_on_the_results": {"notes": ["The layer changes its shape when it's freed, with atoms moving by up to 1.2 Å.", "The layer's gap comes out indirect, with its valence top at k = (0.5, 0) and its conduction bottom at a point near k = (0.37, −0.17), but by under 0.1 eV, too little for the method to settle.", "In HSE06, by the DFT code, at the same positions and without spin–orbit coupling, the layer's gap is 3.32 eV, direct or nearly so. The crystal's gap in HSE06 is 3.22 eV."]}, "run_times": {"this_property": ["r²SCAN+rVV10 single point, 5 runs (44 atoms): from 10 s (12 k-points, cell with vacuum) to 21 s (48 k-points) on 16 vCPUs (AMD EPYC), summing to 78 s.", "r²SCAN+rVV10 relaxation in a fixed cell, 9 runs (44 atoms, 12 k-points, cell with vacuum): from 28 s (5 steps) to 83 s (17 steps) on 16 vCPUs (AMD EPYC), summing to 8.2 min.", "r²SCAN+rVV10 single point with band energies, 2 runs (44 atoms, 12 k-points, cell with vacuum): 34 s (bands at 29 k-points) and 38 s (bands at 34 k-points) on 16 vCPUs (AMD EPYC).", "HSE06 single point with band energies, 2 runs (44 atoms): 30 s (4 k-points, bands at 1 k-point, cell with vacuum) and 35 s (18 k-points, bands at 3 k-points) on 32 vCPUs (AMD EPYC).", "Together these used 3.4 vCPU-hours."]}}